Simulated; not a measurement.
{"formula": "Cs2SnAs2S6", "space_group": "P-3m1", "property": "electric field gradients and quadrupole couplings", "method": {"name": "r²SCAN+rVV10", "program": "dft", "known_error": "In our tests on 74 crystals, 83 quadrupole couplings of various elements lay typically 10% from the measured ones, and within 25% four times in five, though small ones can be far off."}, "notes": ["The gradients are for atoms at rest. Vzz is the tensor's principal value of largest size. A coupling is the size of eQVzz/h, for the isotope's tabulated quadrupole moment Q (Stone, IAEA, INDC(NDS)-0833, 2021).", "Spin–orbit coupling is left out, which can move the gradients at and beside Sn. In our tests it moved some heavy elements' by next to nothing, and Bi's in Bi₂Se₃ by over half."], "caution": "Some of these results are doubtful; see the notes after them.", "structure": {"cell": {"a": 6.781, "c": 7.789}, "sites": [["Cs", "2d", "1/3", "2/3", 0.3915], ["Sn", "1a", 0, 0, 0], ["As", "2d", "1/3", "2/3", 0.9299], ["S", "6i", 0.1676, 0.8324, 0.7856]], "relaxed_in": "r²SCAN+rVV10", "starting_structure": "a calculated one, made by putting other elements into a structure from the Materials Project or the Crystallography Open Database and relaxing it with the learned potential PET-OMat"}, "values": {"sites": {"Cs": {"Vzz_1e21_V_per_m2": -0.94, "asymmetry": 0.0, "isotope": "133Cs", "quadrupole_coupling_size_MHz": 0.078, "highest_NQR_line_MHz": 0.017}, "Sn": {"Vzz_1e21_V_per_m2": -1.62, "asymmetry": 0.0}, "As": {"Vzz_1e21_V_per_m2": -20.9, "asymmetry": 0.0, "Vzz_axis": "along c", "isotope": "75As", "quadrupole_coupling_size_MHz": 157, "highest_NQR_line_MHz": 78.4}, "S": {"Vzz_1e21_V_per_m2": -15.8, "asymmetry": 0.96, "isotope": "33S", "quadrupole_coupling_size_MHz": 26.4, "highest_NQR_line_MHz": 15.1}}}, "ground_state": {"method": "r²SCAN+rVV10", "program": "dft", "energy_above_hull_meV_per_atom": 0, "magnetic_order": "none"}, "notes_on_the_results": {"notes": ["By Löwdin's projections, As's p orbital along the axis of Vzz holds 1.15 electrons, and the two across it 0.82 each on average. These counts move charge from anions to cations, so they compare only between sites with like neighbours, and to about 0.03 electron. In our tests such counts followed large changes of a gradient, but not always those of about 10%.", "Where the asymmetry is near 1, Vzz's sign and axis say little.", "The remaining notes are on the crystal's structure and ground state.", "The crystal's relaxation began in space group P-3 with 11 atoms in the primitive cell, and ended within 0.03 Å of the higher symmetry of space group P-3m1.", "At its size, the gap in r²SCAN+rVV10 is typically 20 to 40% too narrow, by our tests, and can be under half the real one."]}, "run_times": {"this_property": ["r²SCAN+rVV10 single point with electric field gradients (11 atoms, 150 k-points): 36 s on 4 vCPUs (Intel Xeon).", "r²SCAN+rVV10 single point (11 atoms, 150 k-points): 29 s on 4 vCPUs (Intel Xeon).", "Together these used 4.3 vCPU-minutes."]}}